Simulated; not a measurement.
{"formula": "Fe3Ni3B2", "space_group": "P2_1", "property": "relaxed structure and formation energy", "method": {"name": "r²SCAN", "program": "dft", "known_error": "On magnetic metals in our tests, it missed measured formation enthalpies by 0.08 eV per atom and volumes by 2% on average. Its competing phases and elements may have used any of our builds. Put on one zero, their energies agreed within 0.13 meV per atom in nine of ten, but about one magnetic run in fifty ended in another state."}, "notes": ["A learned potential took the relaxation's first steps, and DFT finished it. No distortion of lower symmetry was looked for, except any that an order of spins or orbitals brings, so the crystal may be unstable against one.", "The hull is built from a list of measured and predicted phases of these elements, in the same method. Most of those were relaxed by a learned potential and then loosely by DFT, which in a few left the potential's cell as it was.", "In our tests the cohesive energies of 22 transition metals missed by 0.4 eV per atom on average, and a compound carries its elements' errors in proportion.", "The states at the Fermi level are averaged over about 0.1 eV.", "A label such as Fe1 counts that element's sites, in the structure's order.", "Our list of phases has no other structure of this formula, so none was compared.", "The relaxed crystal is itself among the listed phases, one from the Materials Project.", "r²SCAN puts the magnetic metals Cr, Fe and Co too low in energy beside many of their compounds, so one that has been made can seem unstable, most of all where that element is among its competing phases. In our tests, the formation energies of CoSb, Co₂P, Zr₂Co, HfCo₂, FeGe, FeSi and Cr₃Si lay about 0.1 to 0.2 eV per atom above measured ones, but those of Pt's alloys with Cr or Fe (CrPt₃, FePt, FePt₃ and Fe₃Pt) lay about as far below.", "r²SCAN can give a metal moments that are too large, or that the real one lacks, and can choose the wrong order."], "structure": {"cell": {"a": 4.454, "b": 5.247, "c": 6.586, "beta": 89.71}, "sites": [["Fe", "2a", 0.0979, 0.0015, 0.1897], ["Fe", "2a", 0.0991, 0, 0.812], ["Fe", "2a", 0.4003, 0.3575, 0.306], ["Ni", "2a", 0.1195, 0.7043, 0.4973], ["Ni", "2a", 0.3836, 0.654, 0.003], ["Ni", "2a", 0.4053, 0.3643, 0.6832], ["B", "2a", 0.205, 0.3059, 0.9946], ["B", "2a", 0.2995, 0.0582, 0.506]], "relaxed_in": "r²SCAN", "before_relaxation": {"source": "a calculated one from the Materials Project", "space_group": "P2_1", "cell": {"a": 4.409, "b": 5.293, "c": 6.621, "beta": 90.02}, "sites": [["Fe", "2a", 0.0997, 0, 0.19], ["Fe", "2a", 0.103, 0.002, 0.8112], ["Fe", "2a", 0.3966, 0.3584, 0.3064], ["Ni", "2a", 0.1204, 0.7077, 0.4979], ["Ni", "2a", 0.3809, 0.6524, 0.001], ["Ni", "2a", 0.402, 0.3639, 0.6843], ["B", "2a", 0.195, 0.303, 0.9992], ["B", "2a", 0.3064, 0.0598, 0.5044]]}}, "values": {"formation_energy_eV_per_atom": -0.165, "energy_above_hull_meV_per_atom": 66, "cohesive_energy_eV_per_atom": 5.21, "band_gap_eV": 0.0, "states_at_fermi_level_per_eV_per_atom": 0.56, "unenhanced_sommerfeld_coefficient_mJ_per_K2_per_mol_of_atoms": 1.32, "density_g_per_cm3": 7.88, "volume_Å3_per_atom": 9.62, "magnetic_order": "ferromagnetic", "kind_of_order_is_decided_in_this_method": true, "net_moment_μB_per_formula_unit": 8.3, "dimensions_of_bonding": 3, "is_polar": true, "nearest_neighbours_Å": {"Ni–B": 1.99, "Fe–B": 2.06}, "neighbours": {"Fe1": "3 B (1 at 2.09, 1 at 2.10 and 1 at 2.29 Å), 4 Fe at 2.43 to 2.77 Å and 7 Ni at 2.48 to 2.75 Å", "Fe2": "3 B (1 at 2.06, 1 at 2.12 and 1 at 2.22 Å), 5 Fe at 2.47 to 2.77 Å and 6 Ni at 2.49 to 2.73 Å", "Fe3": "3 B (1 at 2.10, 1 at 2.11 and 1 at 2.25 Å), 3 Fe (1 at 2.43, 1 at 2.47 and 1 at 2.48 Å) and 8 Ni at 2.48 to 2.80 Å", "Ni1": "2 B at 2.02 Å (136° apart), 7 Fe at 2.50 to 2.77 Å and 5 Ni at 2.51 to 2.83 Å [1 more B at 2.70 Å]", "Ni2": "2 B at 1.99 and 2.00 Å (137° apart), 8 Fe at 2.49 to 2.75 Å and 2 Ni at 2.53 and 2.60 Å", "Ni3": "3 B (1 at 2.04, 1 at 2.07 and 1 at 2.25 Å), 6 Fe at 2.48 to 2.80 Å and 5 Ni at 2.51 to 2.76 Å", "B1": "3 Ni (1 at 1.99, 1 at 2.00 and 1 at 2.25 Å) and 5 Fe at 2.06 to 2.25 Å", "B2": "4 Ni (2 at 2.02, 1 at 2.04 and 1 at 2.07 Å) and 4 Fe at 2.10 to 2.29 Å"}, "lowest_mixture_of_other_formulas": [{"formula": "Fe2B", "space_group": "I4/mcm", "share_of_atoms": 0.463, "formation_energy_eV_per_atom": -0.243, "structure_is_from": "the Materials Project"}, {"formula": "Fe3Ni20B6", "space_group": "Fm-3m", "share_of_atoms": 0.463, "formation_energy_eV_per_atom": -0.235, "structure_is_from": "the Materials Project"}, {"formula": "FeNi3", "space_group": "Pm-3m", "share_of_atoms": 0.074, "formation_energy_eV_per_atom": -0.13, "structure_is_from": "the Materials Project"}], "energy_above_that_mixture_meV_per_atom": 66}, "notes_on_the_results": {"notes": ["The formation energy is relative to ferromagnetic bcc Fe, ferromagnetic fcc Ni and α-rhombohedral B."]}, "run_times": {"relaxation_and_ground_state": ["The learned potential PET-OMat, first guess at the structure, which DFT may not use (16 atoms): 7 s on 4 vCPUs (AMD EPYC).", "r²SCAN single point, 22 runs: from 21 s (16 atoms, 200 k-points, light settings) to 8.9 min (16 atoms, 560 k-points, spin-polarised) on 4 vCPUs, summing to 45 min.", "r²SCAN single point, 22 runs (spin-polarised, light settings): from 20 s (16 atoms, 200 k-points) to 2.7 min (64 atoms, 60 k-points) on 16 vCPUs (AMD EPYC), summing to 18 min.", "r²SCAN single point, 2 runs (32 atoms, spin-polarised): 4 s (100 k-points, light settings) and 5 s (270 k-points) on one H100 GPU.", "r²SCAN relaxation (16 atoms, 252 k-points, spin-polarised, 6 steps): 4.3 min on 4 vCPUs (Intel Xeon Platinum 8175M).", "r²SCAN relaxation (32 atoms, 120 k-points, spin-polarised, 5 steps): 5 s on one H100 GPU.", "r²SCAN relaxation (32 atoms, 120 k-points, spin-polarised, 8 steps): 1.8 min on 16 vCPUs (AMD EPYC).", "r²SCAN single point (16 atoms, 200 k-points, spin-polarised, light settings): 2.5 min on 4 vCPUs (Intel Xeon 6975P-C).", "r²SCAN single point with band energies (16 atoms, 560 k-points, bands at 197 k-points, spin-polarised): 6.5 min on 4 vCPUs (Intel Xeon Platinum 8488C).", "r²SCAN single point with band energies (16 atoms, 560 k-points, bands at 196 k-points, spin-polarised): 55 s on 16 vCPUs (AMD EPYC).", "Together these used 9.3 vCPU-hours and 14 s of an H100."]}}